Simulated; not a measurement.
{"material": "amorphous SiO₂/largely crystalline HfO₂ with an oxide layer of 50% Dy and 50% V", "family": "dipole layers between amorphous silica and largely crystalline hafnia", "design": {"dopant": "Dy", "codopant": "V", "share": 50}, "added_cations_1e14_per_cm2": {"Dy": 3.63, "V": 3.63}, "method": "Learned potentials made this structure. NEP89 quenched the two films, and PET-MAD relaxed them, and then, with every mass set to 25 u, melted the middle of the stack at 5000 K, held it at 3200 K for 4.5 ps, cooled it to 1400 K in 9 ps and then to 100 K, and relaxed it. r²SCAN in our DFT code at 500 eV (PAW, Γ point, dipole correction) then relaxed it for up to 12 steps, towards 0.12 eV/Å. Atoms tagged 0 stayed where the potentials put them, and those tagged 2 moved as one body. The undoped stacks' and crystalline oxides' values were calculated beforehand in our DFT code, with the same PAW files. A threshold shift is the vacuum step of a blank, which is the same stack with a layer of HfO₂, less this stack's. The learned potential is poor for open 4f shells, so it melted Y in place of Dy, and only the DFT relaxation tells the two apart. There Dy is trivalent, with its 4f electrons held in the core, so their levels are left out of the gap.", "check_against_measurements": "This method missed its check: for six elements, differences between mean shifts were 0.32 V off, where 0.25 was allowed and predicting no change gives 0.44. That supports a large change's direction, and not its size. The other quantities are unchecked. Measured with Dy alone, in other stacks: about −0.25 V from a 1 nm cap, of which an unknown share reached the interface (Van Elshocht et al., Journal of Vacuum Science and Technology B 27, 209, 2009). No measured shift was compared for V.", "limits": "There is no silicon channel, gate metal or fixed charge, and the layer was put at the interface by hand. The potentials have no explicit long-range electrostatics. PET-MAD's energies favour large dipoles more than r²SCAN's do, so it probably exaggerates differences between layers. The slab's free faces can set its gap. The melt's height is fixed by an assumed volume for each oxide, which the added thickness mostly repeats.", "note": "This is one small glass. Its step scatters from glass to glass by 0.6 to 1.2 V, depending on the layer, so only the mean of many is a prediction. A state's shares are as our DFT code divides it among the atoms, and another division would give other shares.", "caution": "Some of these results are doubtful; see the notes after them.", "zero_of_the_shifts": "The blank only adds HfO₂ to HfO₂, which should shift nothing, yet its vacuum step lies 0.26 ± 0.05 V from that of the stack with no layer, for an unknown cause. So the zero of these shifts is unsure by about that much, and those from the blank were mostly more negative than the measured ones.", "threshold_shift_of_all_cells_V": {"mean": -0.297, "standard_error": 0.083, "cells": 126, "mean_from_the_stack_with_no_layer": -0.037}, "r2SCAN": {"vacuum_step_hafnia_less_silica_eV": -1.338, "slab_gap_eV": 1.763, "highest_filled_state_shares": {"O": 0.95, "Si": 0.0, "Hf": 0.04, "V": 0.01, "Dy": 0.0}, "lowest_empty_state_shares": {"O": 0.21, "Si": 0.0, "Hf": 0.03, "V": 0.76, "Dy": 0.0}, "threshold_shift_V": 0.049, "largest_force_left_eV_per_angstrom": 0.058, "dopants": {"Dy": {"effective_coordination_number": 4.96, "oxygen_bond_angstrom": 2.237, "share_of_its_oxygens_on_Si": 0.28, "share_of_its_oxygens_on_Hf": 0.44}, "V": {"effective_coordination_number": 3.96, "oxygen_bond_angstrom": 1.72, "share_of_its_oxygens_on_Si": 0.12, "share_of_its_oxygens_on_Hf": 0.5}}, "Si_O_Si_bridges": 45, "oxygens_on_one_Si": 6, "O_O_bonds": 0}, "structure_from_the_learned_potentials": {"cell_angstrom": [10.5, 10.5, 29.0], "elements": "O O O Si O Si Si Si Si O O O Si O O Si O O Si O Si O O Si O Si O Si O Si O O O O O Si O O Si O Si O O O O O O Si O O O O O O O Si O Si Si Si Si O Si O O O O O Si O O O O Hf O Hf Hf O O O O O O O O O Hf Hf O O O Hf O Hf O O O O Hf O Hf O O O Hf O Hf Hf O O O O Hf Hf Hf O Hf Hf O Hf O O O Hf Hf Hf O O O Hf O Hf O O O O O O O O Hf O O O V O Dy Dy O O O O O O O Dy Dy O V O V O O O V O O O", "tags": "101001111001011111000011000010001111110101010010000100011110101101010100221221221222211121211122222122112111212212211112111122121221112121111222111111111111111111111111", "positions_angstrom": [[2.685, 5.023, 10.083], [8.64, 5.703, 7.294], [2.252, 9.778, 8.824], [5.654, 4.928, 6.485], [6.681, 10.021, 8.594], [5.878, 0.917, 8.869], [9.303, 5.849, 12.85], [3.681, 5.02, 11.368], [1.494, 4.725, 8.996], [6.353, 4.644, 7.931], [8.553, 8.902, 7.176], [1.306, 2.356, 12.272], [1.719, 0.686, 8.275], [7.2, 3.12, 12.158], [9.012, 7.191, 11.968], [9.26, 0.356, 10.788], [4.55, 0.482, 9.693], [0.2, 0.055, 11.444], [2.967, 1.622, 5.706], [2.766, 3.223, 5.395], [8.082, 9.222, 8.674], [2.188, 3.916, 7.764], [8.161, 7.934, 9.608], [1.418, 1.141, 11.25], [8.873, 7.211, 5.147], [7.969, 4.474, 8.141], [9.904, 9.843, 5.135], [2.728, 4.519, 6.349], [9.634, 4.527, 11.936], [0.227, 0.651, 5.676], [0.451, 7.987, 6.517], [4.494, 1.259, 5.213], [4.91, 3.995, 11.154], [9.116, 10.358, 9.262], [8.302, 4.345, 9.704], [2.783, 8.299, 9.154], [1.46, 1.534, 9.641], [6.494, 7.57, 11.43], [8.563, 2.838, 5.753], [2.75, 0.314, 11.615], [8.208, 5.837, 5.724], [6.482, 2.073, 9.879], [2.876, 1.287, 7.3], [5.079, 1.508, 12.027], [8.455, 3.114, 7.367], [5.592, 3.574, 5.619], [0.09, 6.292, 13.712], [9.53, 8.482, 5.963], [0.432, 0.506, 7.292], [6.58, 5.996, 5.676], [1.726, 0.815, 5.014], [1.9, 7.747, 10.38], [4.114, 5.325, 6.61], [0.811, 6.047, 8.303], [7.326, 1.817, 5.338], [7.976, 8.164, 11.21], [4.385, 8.143, 9.584], [4.3, 0.275, 11.295], [4.958, 7.918, 11.083], [1.43, 6.865, 7.051], [5.905, 2.694, 11.277], [1.761, 5.754, 5.9], [9.483, 3.618, 10.577], [0.323, 3.899, 9.721], [8.563, 4.352, 5.068], [2.771, 4.89, 12.705], [5.712, 1.647, 7.452], [4.148, 6.599, 11.649], [5.797, 2.002, 5.881], [8.215, 9.77, 11.55], [2.737, 7.598, 7.681], [9.898, 2.016, 5.372], [8.0, 3.023, 22.172], [9.474, 10.022, 23.557], [2.966, 10.086, 15.844], [9.476, 3.022, 23.557], [1.637, 8.272, 22.454], [6.604, 8.432, 20.242], [0.27, 4.77, 23.925], [2.75, 6.522, 22.169], [3.299, 2.267, 15.507], [5.471, 6.524, 21.976], [8.329, 1.273, 23.986], [3.078, 4.772, 23.984], [7.998, 6.525, 22.173], [1.056, 10.263, 18.053], [5.161, 2.999, 19.865], [2.56, 1.195, 17.05], [0.269, 8.273, 23.928], [4.192, 4.971, 19.555], [5.47, 10.022, 21.976], [5.165, 10.186, 19.857], [3.53, 10.46, 18.444], [0.262, 6.491, 19.77], [0.223, 3.021, 21.969], [5.518, 1.272, 23.932], [2.752, 3.022, 22.169], [8.329, 8.274, 23.986], [4.224, 3.021, 23.559], [1.172, 6.014, 18.046], [6.887, 1.273, 22.461], [3.077, 1.273, 23.982], [9.478, 4.828, 19.945], [9.354, 7.272, 18.614], [6.889, 4.773, 22.459], [0.639, 1.25, 16.143], [5.068, 6.834, 19.84], [2.109, 9.974, 19.754], [0.221, 10.021, 21.97], [6.675, 4.429, 20.373], [0.221, 6.523, 21.97], [8.33, 4.775, 23.985], [7.689, 8.366, 18.468], [6.885, 8.274, 22.462], [1.639, 4.771, 22.454], [1.338, 1.304, 20.317], [2.615, 4.576, 18.239], [9.906, 2.961, 16.507], [3.806, 2.742, 18.16], [4.221, 10.022, 23.56], [8.71, 1.155, 16.606], [6.529, 3.038, 18.11], [6.005, 5.534, 16.237], [7.882, 4.716, 18.749], [1.638, 1.273, 22.453], [9.474, 6.523, 23.557], [3.327, 4.911, 16.506], [5.518, 4.772, 23.93], [1.173, 3.042, 18.008], [4.222, 6.521, 23.56], [5.473, 3.021, 21.975], [7.646, 1.211, 18.394], [1.853, 7.522, 15.821], [9.906, 9.009, 16.195], [3.076, 8.272, 23.982], [6.751, 1.337, 20.246], [0.269, 1.273, 23.925], [8.979, 10.077, 18.521], [1.497, 4.68, 20.272], [2.537, 8.642, 13.518], [0.257, 3.051, 19.883], [2.749, 10.023, 22.17], [7.998, 10.023, 22.173], [5.517, 8.272, 23.935], [2.975, 8.543, 15.148], [4.587, 7.318, 17.88], [0.046, 6.274, 16.138], [1.787, 7.071, 12.359], [9.164, 2.598, 18.715], [6.224, 3.33, 14.587], [3.955, 8.55, 20.166], [4.201, 1.326, 20.435], [7.02, 8.016, 16.605], [8.02, 5.413, 13.761], [4.593, 7.75, 15.154], [4.952, 3.554, 16.366], [2.0, 3.302, 14.056], [8.867, 2.902, 14.591], [7.614, 3.66, 13.795], [4.791, 9.338, 11.846], [5.546, 7.109, 16.476], [6.378, 10.157, 18.21], [8.989, 4.727, 16.994], [1.304, 8.197, 20.281], [10.067, 10.386, 17.025], [9.186, 2.016, 10.801], [0.614, 4.17, 15.47], [6.831, 6.428, 18.772]]}, "structure_after_r2SCAN": {"cell_angstrom": [10.5, 10.5, 29.0], "elements": "O O O Si O Si Si Si Si O O O Si O O Si O O Si O Si O O Si O Si O Si O Si O O O O O Si O O Si O Si O O O O O O Si O O O O O O O Si O Si Si Si Si O Si O O O O O Si O O O O Hf O Hf Hf O O O O O O O O O Hf Hf O O O Hf O Hf O O O O Hf O Hf O O O Hf O Hf Hf O O O O Hf Hf Hf O Hf Hf O Hf O O O Hf Hf Hf O O O Hf O Hf O O O O O O O O Hf O O O V O Dy Dy O O O O O O O Dy Dy O V O V O O O V O O O", "tags": "101001111001011111000011000010001111110101010010000100011110101101010100221221221222211121211122222122112111212212211112111122121221112121111222111111111111111111111111", "positions_angstrom": [[2.589, 5.032, 10.12], [8.64, 5.703, 7.294], [2.258, 9.788, 8.82], [5.654, 4.928, 6.485], [6.681, 10.021, 8.594], [5.856, 0.899, 8.86], [9.183, 5.785, 12.84], [3.634, 4.988, 11.367], [1.457, 4.708, 8.981], [6.353, 4.644, 7.931], [8.553, 8.902, 7.176], [1.213, 2.43, 12.228], [1.719, 0.686, 8.275], [7.132, 3.184, 12.085], [8.918, 7.135, 11.962], [9.248, 0.344, 10.795], [4.539, 0.454, 9.704], [0.191, 0.078, 11.445], [2.967, 1.622, 5.706], [2.766, 3.223, 5.395], [8.082, 9.222, 8.674], [2.188, 3.916, 7.764], [8.125, 7.931, 9.609], [1.383, 1.192, 11.249], [8.873, 7.211, 5.147], [7.969, 4.474, 8.141], [9.904, 9.843, 5.135], [2.728, 4.519, 6.349], [9.585, 4.509, 11.909], [0.227, 0.651, 5.676], [0.451, 7.987, 6.517], [4.494, 1.259, 5.213], [4.819, 3.932, 11.098], [9.124, 10.339, 9.27], [8.274, 4.339, 9.703], [2.768, 8.305, 9.143], [1.445, 1.544, 9.629], [6.433, 7.606, 11.441], [8.563, 2.838, 5.753], [2.729, 0.408, 11.64], [8.208, 5.837, 5.724], [6.454, 2.067, 9.852], [2.876, 1.287, 7.3], [5.109, 1.466, 12.028], [8.455, 3.114, 7.367], [5.592, 3.574, 5.619], [-0.029, 6.208, 13.703], [9.53, 8.482, 5.963], [0.432, 0.506, 7.292], [6.58, 5.996, 5.676], [1.726, 0.815, 5.014], [1.843, 7.751, 10.324], [4.114, 5.325, 6.61], [0.811, 6.047, 8.303], [7.326, 1.817, 5.338], [7.922, 8.159, 11.207], [4.355, 8.141, 9.595], [4.264, 0.268, 11.308], [4.887, 7.906, 11.104], [1.43, 6.865, 7.051], [5.852, 2.67, 11.235], [1.761, 5.754, 5.9], [9.45, 3.59, 10.559], [0.276, 3.881, 9.684], [8.563, 4.352, 5.068], [2.725, 4.864, 12.702], [5.712, 1.647, 7.452], [4.108, 6.556, 11.625], [5.797, 2.002, 5.881], [8.203, 9.755, 11.551], [2.737, 7.598, 7.681], [9.898, 2.016, 5.372], [7.591, 2.764, 21.97], [9.064, 9.762, 23.355], [2.77, 9.84, 15.68], [9.066, 2.763, 23.355], [1.227, 8.012, 22.252], [6.281, 8.158, 20.04], [-0.14, 4.511, 23.722], [2.34, 6.262, 21.967], [3.019, 1.997, 15.313], [5.061, 6.264, 21.773], [7.919, 1.014, 23.783], [2.668, 4.513, 23.781], [7.589, 6.266, 21.971], [0.716, 10.01, 17.86], [4.77, 2.695, 19.665], [2.254, 0.911, 16.833], [-0.14, 8.013, 23.726], [3.828, 4.715, 19.278], [5.06, 9.763, 21.774], [4.818, 9.883, 19.646], [3.194, 10.166, 18.249], [-0.068, 6.249, 19.562], [-0.186, 2.762, 21.767], [5.108, 1.012, 23.73], [2.342, 2.763, 21.967], [7.92, 8.015, 23.784], [3.814, 2.762, 23.357], [0.893, 5.795, 17.86], [6.478, 1.014, 22.259], [2.667, 1.014, 23.78], [9.124, 4.619, 19.73], [9.118, 7.071, 18.305], [6.479, 4.514, 22.257], [0.333, 1.02, 15.962], [4.779, 6.534, 19.627], [1.767, 9.736, 19.57], [-0.189, 9.762, 21.768], [6.242, 4.207, 20.17], [-0.188, 6.263, 21.768], [7.921, 4.515, 23.782], [7.39, 8.103, 18.256], [6.476, 8.014, 22.26], [1.229, 4.511, 22.252], [0.956, 1.057, 20.116], [2.275, 4.321, 17.969], [9.632, 2.781, 16.366], [3.443, 2.455, 17.952], [3.811, 9.762, 23.358], [8.4, 0.975, 16.428], [6.158, 2.746, 17.925], [5.675, 5.231, 16.077], [7.52, 4.397, 18.572], [1.228, 1.013, 22.251], [9.065, 6.263, 23.355], [2.984, 4.552, 16.198], [5.109, 4.512, 23.727], [0.798, 2.826, 17.832], [3.812, 6.261, 23.357], [5.064, 2.762, 21.773], [7.313, 0.935, 18.194], [1.598, 7.33, 15.726], [9.616, 8.827, 15.945], [2.667, 8.013, 23.779], [6.356, 1.075, 20.033], [-0.14, 1.014, 23.723], [8.652, 9.836, 18.302], [1.138, 4.434, 20.071], [2.282, 8.446, 13.389], [-0.099, 2.814, 19.705], [2.339, 9.763, 21.968], [7.588, 9.764, 21.971], [5.108, 8.013, 23.732], [2.735, 8.291, 15.005], [4.336, 7.076, 17.661], [-0.328, 6.185, 16.064], [1.595, 6.883, 12.207], [8.773, 2.358, 18.607], [6.163, 3.076, 14.55], [3.641, 8.231, 19.955], [3.811, 1.021, 20.226], [6.787, 7.724, 16.385], [7.935, 5.321, 13.788], [4.337, 7.461, 14.946], [4.68, 3.23, 16.175], [1.827, 3.376, 14.076], [8.792, 2.701, 14.372], [7.511, 3.554, 13.756], [4.673, 9.312, 11.878], [5.295, 6.833, 16.269], [6.064, 9.865, 18.007], [8.608, 4.47, 16.83], [0.946, 7.959, 20.086], [9.76, 10.185, 16.811], [9.136, 2.0, 10.794], [0.309, 4.077, 15.432], [6.57, 6.171, 18.567]]}, "notes_on_the_results": {"known_limit": "Where our DFT code holds a lanthanide's 4f shell in the core, it uses pslibrary's PAW files with an added f projector. That projector was set by agreement with VASP, so a repeat in VASP isn't wholly independent. "}, "run_times": ["melt and quench of 2 cells with the learned potential PET-MAD, 64 runs (168 atoms): 2,543 to 5,725 s each on 4 vCPUs (AMD EPYC, Intel Xeon).", "r²SCAN relaxation in our DFT code, 128 runs (168 atoms): 115 to 1,198 s each on 16 vCPUs (AMD EPYC, Intel Xeon).", "HSE06 single point in our DFT code, 4 runs (168 atoms): 693 to 1,513 s each on 16 vCPUs (AMD EPYC, Intel Xeon)."]}